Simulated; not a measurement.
{"formula": "Cs2TlCeSe4", "space_group": "P2/m", "property": "magnetic ground state among collinear orders", "method": {"name": "r²SCAN+rVV10", "program": "dft", "known_error": "On compounds of Ce, Yb and the actinides in our tests, it told rightly whether a magnet has a net moment or is an antiferromagnet in 29 of 41, and gave moments to 30 of 43 that have no magnetic order. Its competing phases and elements may have used any of our builds. Put on one zero, their energies agreed within 0.13 meV per atom in nine of ten, but about one magnetic run in fifty ended in another state."}, "notes": ["The moments are spins alone, and a site's is that within a sphere whose radius is about 0.4 of its atom's shortest bond.", "The values with spin–orbit coupling rest on a further run, with no atom moved and the spins started along c. All the others leave it out. A small change in Ce's spin doesn't show that the coupling matters little.", "r²SCAN leaves the 4f electron of trivalent Ce at the Fermi level, which can make an insulator a metal. A partly filled 4f shell has several states in r²SCAN, and a calculation can end in one that is up to 0.1 eV per atom above the lowest.", "r²SCAN+rVV10 can give a metal moments that are too large, or that the real one lacks, and can choose the wrong order.", "The moment on Ce is the spin alone, without the orbital moment, which opposes the spin and is usually larger."], "caution": "Some of these results are doubtful; see the notes after them.", "values": {"magnetic_order": "antiferromagnetic", "kind_of_order_is_decided_in_this_method": false, "net_moment_μB_per_formula_unit": 0.0, "site_moments_μB": {"Ce": [0.75, -0.75]}, "with_spin_orbit": {"sizes_of_spin_moments_μB": {"Ce": 0.73}}, "without_it_on_the_same_k_points": {"sizes_of_spin_moments_μB": {"Ce": 0.7}}, "list_of_orders": [{"order": "the ground state's order (spins opposed in all of the Ce–Ce pairs at 4.29 Å, none at 7.54 Å and all at 8.71 Å)", "energy_meV_per_magnetic_atom": -27}, {"order": "spins opposed in all of the Ce–Ce pairs at 4.29 Å, half at 7.54 Å and none at 8.71 Å", "energy_meV_per_magnetic_atom": -26}, {"order": "spins opposed in all of the Ce–Ce pairs at 4.29 Å, all at 7.54 Å and none at 8.71 Å", "energy_meV_per_magnetic_atom": -26}, {"order": "spins opposed in all of the Ce–Ce pairs at 4.29 Å, all at 7.54 Å and all at 8.71 Å", "energy_meV_per_magnetic_atom": -26}, {"order": "parallel spins (0.6 μB on Ce)", "energy_meV_per_magnetic_atom": 0}]}, "structure": {"cell": {"a": 7.517, "b": 4.275, "c": 8.745, "beta": 107.35}, "sites": [["Cs", "1a", 0, 0, 0], ["Cs", "1e", 0.5, 0.5, 0], ["Tl", "1f", 0, 0.5, 0.5], ["Ce", "1g", 0.5, 0, 0.5], ["Se", "2m", 0.2265, 0, 0.6864], ["Se", "2n", 0.2778, 0.5, 0.3052]], "relaxed_in": "r²SCAN+rVV10", "starting_structure": "a calculated one from the Alexandria database"}, "ground_state": {"method": "r²SCAN+rVV10", "program": "dft", "energy_above_hull_meV_per_atom": 86}, "notes_on_the_results": {"notes": ["By their coarse meshes of k-points, the list's energies can be several meV off.", "The magnetic order is undecided, since the states that were compared may fill their orbitals differently. The values are for the one that ends lowest. Spins are opposed in all of the Ce–Ce pairs at 4.28 Å. The spins form alternating (011) layers, 3.8 Å apart.", "This is the lowest state found from 12 collinear starts. The list's distances and energies, per Ce, are from rougher runs with fewer k-points, on the structure relaxed from parallel spins. With the two compared states relaxed and with the full k-points, this state lies 41 meV per Ce below parallel spins. The list leaves out further states, from −26 up.", "In our runs on such 4f spins, the parallel order and the best opposed one mostly lie within a few meV, so a difference this large probably comes from another filling of the 4f orbitals. So the order is in doubt.", "Spin–orbit coupling takes the ground state's density of states at the Fermi level from 0.83 to 1.03 per eV per atom. So large a change may come from a sharp peak, and is then unreliable."]}}